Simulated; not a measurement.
{"formula": "HfZr2Pt", "space_group": "P4/mmm", "property": "orbital make-up of the electronic states", "method": {"name": "r²SCAN, with Löwdin's projections of the states", "program": "our DFT code", "known_error": "In our tests on 61 crystals, our DFT code and VASP agreed within 0.05 eV on a centre and 1 point on a share nine times in ten, but another choice of orbitals often changes a share by 10 to 60% of itself, and typically moves a centre by 0.1 eV, or by 0.3 for an early metal's d and 0.7 for a metal's p."}, "notes": ["Our DFT code projects the states on free atoms' orbitals, made orthogonal by Löwdin's method, and our own script averages over energy, so counts and shares are approximate.", "A shell's centre is the mean energy of the middle 80% of its filled states, over all its element's atoms, and its marks are the means around their 10% and 90% points. Its count includes its share of the bonds, so a formally empty shell has one too.", "Energies are from the Fermi level, and states are counted down to −12 eV, or −17 for Hf 5d and Zr 4d. A shell may have gaps between its marks, so its centre is a mean and needn't be a level. Weight in a distant band can pull a mark far out, and the centre too.", "Densities of states are of both spins, and are converged to about 5%, except beside narrow peaks and in dips. Those at the Fermi level are averaged over about 0.1 eV, so beside a steep edge they take in its tail.", "The rest of the states lies in shells that aren't named, such as most elements' outer s, or in no orbital, as between the atoms. Most metals' empty p shells aren't projected on, so their neighbours' counts and shares take in part of that weight.", "These states are calculated without spin–orbit coupling, which would split Hf 5d and Pt 5d."], "structure": {"cell": {"a": 3.344, "c": 7.298}, "sites": [["Hf", "1a", 0, 0, 0], ["Zr", "2h", 0.5, 0.5, 0.2734], ["Pt", "1b", 0, 0, 0.5]], "relaxed_in": "r²SCAN", "starting_structure": "a calculated one from the Alexandria database"}, "values": {"filled_shells": {"Hf 5d": {"electrons_per_atom": 3.1, "centre_eV": -1.3, "lower_mark_eV": -3.2, "upper_mark_eV": -0.4}, "Zr 4d": {"electrons_per_atom": 3.1, "centre_eV": -1.99, "lower_mark_eV": -4.7, "upper_mark_eV": -0.3}, "Pt 5d": {"electrons_per_atom": 8.9, "centre_eV": -4.05, "lower_mark_eV": -5.0, "upper_mark_eV": -2.2}}, "states_at_the_fermi_level_per_eV_per_atom": 0.88, "mean_states_per_eV_per_atom_in_ranges_from_the_fermi_level": {"−1.5 to 0 eV": 1.09, "−0.3 to 0 eV": 0.8, "0 to 0.3 eV": 0.86, "0 to 1.5 eV": 0.99}, "shares_at_the_fermi_level_percent": {"Zr 4d": 58, "Hf 5d": 19, "Pt 5d": 6, "the rest": 17}, "states_at_the_fermi_level_per_eV_per_atom_of_its_element": {"Hf 5d": 0.68, "Zr 4d": 1.03, "Pt 5d": 0.21}}, "ground_state": {"method": "r²SCAN", "program": "our DFT code", "energy_above_hull_meV_per_atom": 82, "magnetic_order": "none"}, "notes_on_the_results": {"notes": ["Within 1.5 eV of the Fermi level the density of states, per eV and atom and averaged over about 0.1 eV, is highest (1.45) at −1.00 eV. Within 1.5 eV of the Fermi level it is lowest (0.74) at +0.45 eV."]}, "run_times": {"this_property": ["Our DFT code, r²SCAN single point with density of states (4 atoms, 605 k-points, 3,600-point k-mesh for the density of states): 27 s on 4 vCPUs (Intel Xeon)."]}}